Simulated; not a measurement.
{"formula": "Sr3PdBi3", "space_group": "C2/m", "property": "relaxed structure and formation energy", "method": {"name": "r²SCAN+rVV10", "program": "our DFT code"}, "notes": ["A learned potential took the relaxation's first steps, and DFT finished it. No distortion of lower symmetry was looked for, except any that an order of spins or orbitals brings, so the crystal may be unstable against one.", "The hull is built from a list of measured and predicted phases of these elements, in the same method. Most of those were relaxed by a learned potential and then loosely by DFT, which in a few left the potential's cell as it was.", "In our tests the cohesive energies of 22 transition metals missed by 0.4 eV per atom on average, and a compound carries its elements' errors in proportion.", "Without spin–orbit coupling, which lowers free atoms of Tl, Pb, Bi and Po, the cohesive energy is too high.", "The states at the Fermi level are averaged over about 0.1 eV.", "A label such as Sr1 counts that element's sites, in the structure's order.", "The formation energy is relative to fcc Sr (ferromagnetic in r²SCAN+rVV10, unlike the real metal; the moments lower that metal by about 8 meV per Sr atom), fcc Pd (ferromagnetic in r²SCAN+rVV10, unlike the real metal; the moments lower that metal by about 10 meV per Pd atom) and rhombohedral Bi.", "Our list of phases has no other structure of this formula, so none was compared."], "values": {"formation_energy_eV_per_atom": -0.882, "energy_above_hull_meV_per_atom": 60, "cohesive_energy_eV_per_atom": 3.44, "band_gap_eV": 0.0, "states_at_fermi_level_per_eV_per_atom": 0.43, "unenhanced_sommerfeld_coefficient_mJ_per_K2_per_mol_of_atoms": 1.0, "density_g_per_cm3": 7.38, "volume_Å3_per_atom": 32.04, "magnetic_order": "none", "formation_energy_with_spin_orbit_eV_per_atom": -0.871, "band_gap_with_spin_orbit_eV": 0.0, "states_at_fermi_level_with_spin_orbit_per_eV_per_atom": 0.47, "dimensions_of_bonding": 3, "is_polar": false, "nearest_neighbours_Å": {"Pd–Bi": 2.78, "Bi–Bi": 3.2, "Sr–Bi": 3.32, "Sr–Pd": 3.37}, "neighbours": {"Sr1": "4 Pd (2 at 3.37, 1 at 3.73 and 1 at 3.74 Å), 7 Bi at 3.39 to 3.68 Å and 1 Sr at 3.89 Å", "Sr2": "7 Bi at 3.32 to 3.67 Å and 4 Sr (1 at 3.60, 1 at 4.09 and 2 at 4.33 Å)", "Sr3": "6 Bi at 3.38 to 3.57 Å, 2 Pd at 3.51 Å and 6 Sr (2 at 4.09, 2 at 4.33 and 2 at 4.39 Å)", "Pd": "4 Bi (2 at 2.78, 1 at 2.84 and 1 at 2.93 Å) and 6 Sr at 3.37 to 3.74 Å", "Bi1": "1 Bi at 3.20 Å and 7 Sr at 3.32 to 3.67 Å", "Bi2": "3 Pd (2 at 2.78 and 1 at 2.93 Å), 6 Sr at 3.38 to 3.68 Å and 1 Bi at 3.56 Å", "Bi3": "1 Pd at 2.84 Å, 1 Bi at 3.20 Å and 7 Sr (2 at 3.39, 4 at 3.49 and 1 at 3.57 Å)"}, "lowest_mixture_of_other_formulas": [{"formula": "Sr11Bi10", "space_group": "I4/mmm", "share_of_atoms": 0.571, "formation_energy_eV_per_atom": -1.06, "structure_is_from": "the Materials Project"}, {"formula": "SrPdBi", "space_group": "Pnma", "share_of_atoms": 0.306, "formation_energy_eV_per_atom": -0.833, "structure_is_by_analogy": true}, {"formula": "Sr2Pd3Bi4", "space_group": "I4/mmm", "share_of_atoms": 0.122, "formation_energy_eV_per_atom": -0.66, "structure_is_by_analogy": true}], "energy_above_that_mixture_meV_per_atom": 60}, "structure": {"cell": {"a": 12.253, "b": 4.742, "c": 16.05, "beta": 105.85}, "sites": [["Sr", "4i", 0.0433, 0, 0.392], ["Sr", "4i", 0.0701, 0, 0.915], ["Sr", "4i", 0.2581, 0, 0.2367], ["Pd", "4i", 0.2611, 0, 0.607], ["Bi", "4i", 0.3425, 0, 0.9185], ["Bi", "4i", 0.3501, 0, 0.4551], ["Bi", "4i", 0.4486, 0, 0.7572]], "relaxed_in": "r²SCAN+rVV10", "before_relaxation": {"source": "a calculated one from the Alexandria database", "space_group": "C2/m", "cell": {"a": 12.437, "b": 4.784, "c": 16.311, "beta": 105.96}, "sites": [["Sr", "4i", 0.0427, 0, 0.3908], ["Sr", "4i", 0.0713, 0, 0.9148], ["Sr", "4i", 0.2579, 0, 0.2369], ["Pd", "4i", 0.261, 0, 0.6095], ["Bi", "4i", 0.3439, 0, 0.9197], ["Bi", "4i", 0.3491, 0, 0.4571], ["Bi", "4i", 0.4487, 0, 0.758]]}}, "notes_on_the_results": {"notes": ["The values with spin–orbit coupling rest on a further run, with no atom moved. All the others leave it out. In our tests on six compounds, our DFT code and VASP differed by 0.01 eV per atom on average in the coupling's effect on the formation energy. The coupling's change in the states at the Fermi level is only rough, above all near a band's edge, since its tetrahedra aren't corrected for the bands' curvature.", "No moments survive from a start with parallel spins."], "on_the_method": {"known_error": "On compounds with a large volume per atom in our tests, it missed measured formation enthalpies by 0.06 eV per atom and volumes by 1.7% on average. Its competing phases and elements may have used any of our builds. Put on one zero, their energies agreed within 0.13 meV per atom in nine of ten, but about one magnetic run in fifty ended in another state."}}, "run_times": {"relaxation_and_ground_state": ["The learned potential PET-MAD, first guess at the structure, which DFT may not use (14 atoms): 8 s on 4 vCPUs (Intel Xeon).", "Our DFT code, r²SCAN+rVV10 single point (14 atoms, 25 k-points, spin-polarised): 36 s on 4 vCPUs (Intel Xeon).", "Our DFT code, r²SCAN+rVV10 single point, 3 runs (14 atoms): from 6 s (80 k-points, light settings) to 33 s (225 k-points) on 16 vCPUs, summing to 56 s.", "Our DFT code, r²SCAN+rVV10 relaxation (14 atoms, 108 k-points, 9 steps): 65 s on 16 vCPUs (Intel Xeon).", "Our DFT code, r²SCAN+rVV10 single point with band energies (14 atoms, 120 k-points, bands at 168 k-points): 32 s on 16 vCPUs (Intel Xeon).", "Our DFT code, r²SCAN+rVV10 single point with density of states (14 atoms, 54 k-points, 432-point k-mesh for the density of states): 20 s on 16 vCPUs (Intel Xeon).", "Our DFT code, r²SCAN+rVV10+SOC single point with density of states (14 atoms, 54 k-points, 432-point k-mesh for the density of states): 2.4 min on 16 vCPUs (Intel Xeon).", "Together these used 87 vCPU-minutes."]}}